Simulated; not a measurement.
{"formula": "CuGa4AlTe8", "space_group": "P-42m", "property": "electronic permittivity and Born charges", "method": {"name": "HSE06 perturbation theory, with the ions held, on the structure from r²SCAN+rVV10", "program": "dft", "known_error": "In our tests of HSE06 on 19 crystals without moments, the electronic permittivity was typically 2% from the measured one, and at worst 35% too low."}, "notes": ["The structure's stability wasn't tested in HSE06.", "The remaining notes are on the crystal's structure and ground state.", "The ground state's two gaps alone don't show whether spin–orbit coupling has inverted the bands.", "r²SCAN+rVV10 puts Cu's and Ag's filled d levels too high, so such a compound's gap is typically 0.6 to 1.1 eV too narrow, and can close.", "With spin–orbit coupling a gap in r²SCAN+rVV10 is usually too narrow, unless the bands are inverted, so it needn't be nearer the real one than the gap without."], "caution": "Some of these results are doubtful; see the notes after them.", "structure": {"cell": {"a": 5.908, "c": 11.949}, "sites": [["Cu", "1a", 0, 0, 0], ["Ga", "4m", 0, 0.5, 0.2434], ["Al", "1b", 0.5, 0.5, 0.5], ["Te", "4n", 0.2321, 0.2321, 0.3837], ["Te", "4n", 0.261, 0.261, 0.887]], "relaxed_in": "r²SCAN+rVV10", "starting_structure": "a calculated one, made by putting other elements into a structure from the Materials Project or the Crystallography Open Database and relaxing it with the learned potential PET-OMat"}, "values": {"electronic_permittivity": null, "refractive_index": null, "principal_refractive_indices": null, "birefringence": null, "reflectance_below_the_gap": null, "electronic_polarisability_Å3_per_formula_unit": null, "electronic_permittivity_tensor": null, "born_charges_e": null}, "ground_state": {"method": "r²SCAN+rVV10", "program": "dft", "energy_above_hull_meV_per_atom": 8, "magnetic_order": "none"}, "notes_on_the_results": {"notes": ["The numbers that follow are only as calculated, and are too unsure to count as results. The response to a field didn't converge with the k-points of our usual mesh, and no finer one was run.", "Electronic permittivity ε∞, with the ions held: 8.45 in the plane of a and b and 8.53 along c, with a mean of 8.48. Well below the gap and above the vibrations, the mean gives a refractive index of 2.912, and the birefringence is 0.013, with the higher index for a field along c.", "Born charges in e, as means over directions: Cu +0.68, Ga +2.63 (principal values +2.34, +2.73 and +2.83), Al +2.46 (principal values +2.15, +2.15 and +3.06), Te1 −1.98 (principal values −2.55, −2.40 and −0.98), Te2 −1.44 (principal values −2.41, −1.25 and −0.66).", "Where the gap without exact exchange is narrow or closed, as it is here, HSE06's electronic permittivity can be far off.", "Spin–orbit coupling may invert the bands, and these values, which leave it out, could then be far off."]}, "run_times": {"this_property": ["HSE06 single point (14 atoms, 18 k-points): 22 s on 16 vCPUs (AMD EPYC).", "HSE06 DFPT permittivity and Born charges with their ground state (14 atoms, 18 k-points): 19 min on 32 vCPUs (Intel Xeon).", "Together these used 10 vCPU-hours."]}}